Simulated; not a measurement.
{"formula": "Mg3TeO6", "space_group": "R3", "property": "point defect", "of": {"defect": "O vacancy", "site": ["O", "9b", 0.0451, 0.372, 0.2761]}, "method": {"name": "HSE06 supercell at one k-point, with the atoms held where r²SCAN left them after a search in PBEsol, and corrected for its size", "program": "VASP 6.6.1, with our DFT code for the band gap and the permittivities, and pydefect 0.10.1 for the correction", "known_error": "Seven anion vacancies' levels were 0.5 eV from measured ones on average."}, "notes": ["VASP then ran HSE06 on three of the defect's structures and on the perfect cell, with the atoms held. Those are the states that were stable in r²SCAN or might become so, and the hybrid hasn't tested any other charge. The valence-band top is the perfect cell's highest level, moved by r²SCAN's step from its k-point to the true top, and the gap of 5.0 eV is HSE06's by our DFT code. These values leave out spin–orbit coupling, which hardly changes the ground state's gap.", "The remaining notes are on the crystal's structure and ground state.", "The gap in r²SCAN is typically 20 to 30% too narrow, by our tests."], "caution": "Some of these results are doubtful; see the notes after them.", "structure": {"cell": {"a": 5.146, "c": 13.839}, "sites": [["Mg", "3a", 0, 0, 0], ["Mg", "3a", 0, 0, 0.2104], ["Mg", "3a", 0, 0, 0.4938], ["Te", "3a", 0, 0, 0.6991], ["O", "9b", 0.0352, 0.6983, 0.7698], ["O", "9b", 0.0451, 0.372, 0.2761]], "relaxed_in": "r²SCAN", "starting_structure": "a calculated one from the Open Quantum Materials Database"}, "values": {"host_band_gap_eV": 5.04, "stable_charges": [2, 1, 0], "further_charges_may_be_stable": true, "transition_levels": [{"charges": "+2/+1", "above_valence_band_eV": 2.39, "below_conduction_band_eV": 2.65}, {"charges": "+1/0", "above_valence_band_eV": 2.76, "below_conduction_band_eV": 2.28}]}, "ground_state": {"method": "r²SCAN", "program": "our DFT code", "energy_above_hull_meV_per_atom": 10, "magnetic_order": "none"}, "notes_on_the_results": {"notes": ["Charges from +2 to 0 were calculated, in a supercell of 80 atoms whose images lie 10.3 Å apart. There, at one mean-value k-point, away from Γ, VASP relaxed seven defect structures with PBEsol, and then, with r²SCAN, the best at each charge that the defect held. A relaxation stops, often at its first step in the second functional, once it is predicted to gain under 4 meV more in the first or 8 meV in the second, and that gain is counted. One that runs out of steps may have up to 50 meV left. The size correction (after Kumagai and Oba) uses a static permittivity of 8.3 to 10.4 by axis. Of two sites it is on the one that is lowest at a charge of +2, by 0.49 eV in PBEsol. Its other charges were started only there, and on another site its levels may differ.", "As the Fermi level rises through the gap, the defect's charge goes from +2 to +1, then 0. (+2/+1) lies 2.39 eV above the valence-band top and 2.65 eV below the conduction-band bottom. (+1/0) lies 2.76 eV above the valence-band top and 2.28 eV below the conduction-band bottom. No negative state was found to be stable in the gap.", "Counting from the valence-band top, the study from r²SCAN's energies, in the same gap, has (+2/+1) at 2.36 eV; (+1/0) at 2.83 eV.", "At a charge of +2, its nearest Te (at first 1.95 Å away) moves about 0.2 Å outwards, and its 3 nearest Mg (at first 2.02 to 2.19 Å away) move about 0.25 Å outwards. At a charge of +1, with one unpaired electron and 91% of the atoms' spin on one Te and four O, its nearest Te (at first 1.95 Å away) moves by under 0.05 Å on average, and its 3 nearest Mg (at first 2.02 to 2.19 Å away) move about 0.2 Å outwards. At a charge of 0, its nearest Te (at first 1.95 Å away) moves about 0.15 Å inwards, and its 3 nearest Mg (at first 2.02 to 2.19 Å away) move about 0.15 Å outwards.", "No run was made at a negative charge, since the search stops where PBEsol shows no level of the defect's own for more electrons, so such a state isn't ruled out.", "HSE06 often makes so wide a gap too narrow, by a few tenths of an eV or, in the widest, by over 2 eV, so levels may lie further from one edge or both than is given, and one just inside the true gap may be missed.", "The remaining notes are on the crystal's structure and ground state.", "The crystal lies 10 meV per atom above another structure of this formula, one from the Materials Project in space group R-3."]}, "run_times": {"this_property": ["Our DFT code, r²SCAN single point (10 atoms, 98 k-points): 8 s on 4 vCPUs (Intel Xeon).", "Our DFT code, HSE06 single point with band energies (10 atoms, 4×4×4 k-mesh, bands at 2 k-points): 26 s on 16 vCPUs (Intel Xeon).", "Our DFT code, r²SCAN single point with band energies (10 atoms, 6×6×6 k-mesh, bands at 4 k-points): 10 s on 4 vCPUs (Intel Xeon).", "Our DFT code, r²SCAN DFPT Γ-point phonons, permittivity and Born charges with their ground state (10 atoms, 98 k-points, further k-points of its own for the field's response): 26 s on 16 vCPUs (Intel Xeon).", "pydefect, finite-size charge corrections, 9 runs: 2 to 3 s each on 4 vCPUs (AMD EPYC), summing to 25 s.", "Its runs, timed or not, include those on the perfect crystal, and the semilocal search for the defect's structures."]}}